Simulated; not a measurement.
{"formula": "Sr4CoTaO8", "space_group": "Cmmm", "property": "band gap under pressure", "method": {"name": "r²SCAN+U (U = 2.3 eV on Co), from cells of slightly less and more volume with the shape and atoms relaxed, at 0 K", "program": "dft", "known_error": "In our tests of r²SCAN on nine mostly stiff crystals without moments, the gap's dE/d ln V was on average 1.0 eV from the measured one and its dE/dP 7 meV per GPa, though a soft crystal's error per GPa can be many times that."}, "notes": ["The slopes leave out spin–orbit coupling, which can change them.", "The remaining notes are on the crystal's structure and ground state.", "In a compound of low-spin Fe, Co or Ni without moments, the gap in r²SCAN+U can be too wide as well as too narrow."], "values": {"gap_slope_with_pressure_meV_per_GPa": 34.0, "gap_slope_with_log_volume_eV": -4.8, "least_direct_gap_slope_with_log_volume_eV": -4.8, "hydrostatic_bulk_modulus_GPa": 141}, "structure": {"cell": {"a": 5.462, "b": 12.661, "c": 5.445}, "sites": [["Sr", "4i", 0, 0.3514, 0], ["Sr", "4j", 0, 0.1443, 0.5], ["Co", "2a", 0, 0, 0], ["Ta", "2c", 0.5, 0, 0.5], ["O", "4i", 0, 0.1575, 0], ["O", "4j", 0, 0.3403, 0.5], ["O", "8o", 0.2468, 0, 0.247]], "relaxed_in": "r²SCAN+U (U = 2.3 eV on Co)", "starting_structure": "a calculated one, made by putting other elements into a structure from the Materials Project or the Crystallography Open Database and relaxing it with the learned potential PET-OMat"}, "ground_state": {"method": "r²SCAN+U", "program": "dft", "energy_above_hull_meV_per_atom": 0, "band_gap_eV": 2.44, "band_gap_with_spin_orbit_eV": 2.44, "magnetic_order": "none"}, "notes_on_the_results": {"notes": ["With 2% less and more volume (steps of 0.02 in ln V), and the shape and atoms relaxed, the pressure changes by +2.97 and −2.69 GPa, which is a bulk modulus of 141 GPa. Each 1% of volume changes a by 0.32%, b by 0.36% and c by 0.32%.", "The r²SCAN+U gap changes by +96 meV when squeezed and by −96 meV when stretched, so dE/d ln V is −4.80 eV and dE/dP is 34.0 meV per GPa.", "The gap stays direct, so the least direct gap has nearly the same slope."]}, "run_times": {"this_property": ["r²SCAN+U relaxation in a fixed cell, 6 runs (14 atoms, 200 k-points): from 8 s to 14 s (both of those: 4 steps) on 16 vCPUs (AMD EPYC), summing to 68 s.", "r²SCAN+U single point with band energies (14 atoms, 200 k-points, bands at 47 k-points): 21 s on 4 vCPUs (AMD EPYC).", "r²SCAN+U single point with band energies, 2 runs (14 atoms, 200 k-points, bands at 47 k-points): 9 to 10 s each on 16 vCPUs (AMD EPYC).", "Together these used 25 vCPU-minutes."]}}